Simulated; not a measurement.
{"formula": "RbPaV2O7", "space_group": "P4/mmm", "property": "band gap", "method": {"name": "HSE06, without phonons or spin–orbit coupling, but for the values that name the coupling", "program": "dft", "known_error": "In our tests on seven magnetic oxides of Ti or V, HSE06's gap was 0.9 to 2.2 eV wider than the measured one."}, "notes": ["Whether the gap is direct is judged in the zone of the magnetic cell, which is twice as large as the crystal's primitive cell and folds its bands.", "HSE06 can hold up moments and open a false gap in a compound that is really a metal, as many with one d electron or a mixed valence are.", "That is with the moments along c, and is only an estimate, since a magnet's band edges may be other states in the two methods.", "The remaining notes are on the crystal's structure and ground state.", "Few compounds of Pa have been made, so a missing competing phase is likelier than usual.", "r²SCAN can choose the wrong magnetic order, or give one to a crystal that really has none."], "structure": {"cell": {"a": 3.724, "c": 10.595}, "sites": [["Rb", "1a", 0, 0, 0], ["Pa", "1b", 0, 0, 0.5], ["V", "2h", 0.5, 0.5, 0.2981], ["O", "1d", 0.5, 0.5, 0.5], ["O", "2h", 0.5, 0.5, 0.1433], ["O", "4i", 0, 0.5, 0.3513]], "relaxed_in": "r²SCAN", "starting_structure": "a calculated one from the Alexandria database"}, "values": {"band_gap_eV": 2.13, "gap_type": "indirect, but nearly direct", "least_direct_gap_eV": 2.15, "band_gap_with_spin_orbit_eV": 2.05, "sizes_of_the_largest_moments_within_atomic_spheres_μB": {"V": 0.69}}, "ground_state": {"method": "r²SCAN", "program": "dft", "energy_above_hull_meV_per_atom": 86, "band_gap_eV": 0.4, "band_gap_with_spin_orbit_eV": 0.32, "magnetic_order": "antiferromagnetic"}, "notes_on_the_results": {"notes": ["The gap with spin–orbit coupling is HSE06's, less the 0.08 eV that the coupling takes from the gap in r²SCAN on this structure.", "The coupling changes the ground state's gap by at most a third, and on average narrows its direct gaps by under a third of the least one, so the bands are taken not to be inverted by it."]}, "run_times": {"this_property": ["HSE06 single point with band energies (22 atoms, 25 k-points, bands at 4 k-points, spin-polarised): 3.7 min on 16 vCPUs (Intel Xeon)."]}}